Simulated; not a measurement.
{"formula": "Ba2Sc2Bi2S", "space_group": "I4/mmm", "property": "magnetic ground state among collinear orders", "method": {"name": "r²SCAN+rVV10", "program": "dft", "known_error": "On metals with no moment on V to Ni or in an f shell in our tests, it told rightly whether a magnet has a net moment or is an antiferromagnet in 4 of 7, gave moments to 7 of 18 that have no magnetic order, and made weak magnets' moments several times too large. Its competing phases and elements may have used any of our builds. Put on one zero, their energies agreed within 0.13 meV per atom in nine of ten, but about one magnetic run in fifty ended in another state."}, "notes": ["The moments are spins alone, and a site's is that within a sphere whose radius is about 0.4 of its atom's shortest bond.", "The values with spin–orbit coupling rest on a further run, with no atom moved and the spins started along c. All the others leave it out.", "The polarisation is averaged over about 0.1 eV."], "caution": "Some of these results are doubtful; see the notes after them.", "values": {"magnetic_order": "ferromagnetic", "kind_of_order_is_decided_in_this_method": false, "net_moment_μB_per_formula_unit": 1.25, "magnetisation_T": 0.067, "site_moments_μB": {"Ba": 0.06, "Sc": 0.22}, "spin_polarisation_at_fermi_level_percent": 60, "with_spin_orbit": {"sizes_of_spin_moments_μB": {"Sc": 0.27}, "net_spin_moment_μB_per_formula_unit": 1.42}, "without_it_on_the_same_k_points": {"sizes_of_spin_moments_μB": {"Sc": 0.26}, "net_spin_moment_μB_per_formula_unit": 1.38}, "list_of_orders": [{"order": "parallel spins", "energy_meV_per_magnetic_atom": 0}, {"order": "spins opposed in all of the Sc–Sc pairs at 8.93 Å", "energy_meV_per_magnetic_atom": 3.6}, {"order": "no moments", "energy_meV_per_magnetic_atom": 12.3}]}, "structure": {"cell": {"a": 4.948, "c": 17.868}, "sites": [["Ba", "4e", 0, 0, 0.1732], ["Sc", "4c", 0, 0.5, 0], ["Bi", "4e", 0, 0, 0.383], ["S", "2a", 0, 0, 0]], "relaxed_in": "r²SCAN+rVV10", "starting_structure": "a calculated one from the Alexandria database"}, "ground_state": {"method": "r²SCAN+rVV10", "program": "dft", "energy_above_hull_meV_per_atom": 21}, "notes_on_the_results": {"notes": ["By their coarse meshes of k-points, the list's energies can be several meV off.", "The magnetic order is undecided, since the lowest states are too close to rank with confidence. One of them has opposed spins and no net moment, and the values are for another. The pairs that S bridges at over 140° are Sc–S–Sc at 4.95 Å (180°). DFT often gives a metal weak moments that the real one lacks, so this one's may not be real.", "This is the lowest state found from seven collinear starts. The list's distances and energies, per Sc, are from rougher runs with fewer k-points, on the structure relaxed from parallel spins. With the two compared states relaxed and with the full k-points, the best other state lies 2.4 meV per Sc higher."]}}